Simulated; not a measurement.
{"formula": "AuGa5", "space_group": "C2/m", "property": "optical response and colour of a metal", "method": {"name": "r²SCAN", "program": "dft", "known_error": "In our tests on 21 metals, its reflectance near 633 nm missed the measured one by 4 percentage points in the median, but by 19 to 28 in copper, TiN and AuAl₂, and in an earlier test by 38 in VN."}, "notes": ["The spectrum is that of independent particles, without local fields or spin–orbit coupling. The free electrons' damping isn't calculated, but taken as 0.1 eV. The transitions between bands are smeared by 0.1 eV, and their lifetimes, which would smooth peaks and dips, are left out.", "A reflectance is a flat surface's at normal incidence, and the colour is that of its mirror reflection in daylight. They and ε are means over polarisations. The film is free-standing and has that mean ε, and the sunlight is AM1.5G. The sphere is far smaller than the wavelength, and a value for a range is a mean over photon energy.", "The lowest plasmon is taken as the first energy at which ε₁ rises through zero with an ε₂ under 2, or under 5 if that zero is sharp. The strongest peak of energy loss can lie far higher. Over 8 eV ε₁ often grazes zero, so the plasmon can be many eV wide, and another zero could have counted. Its energy hasn't been tested against measurement."], "structure": {"cell": {"a": 9.088, "b": 9.112, "c": 6.812, "beta": 129.34}, "sites": [["Au", "4g", 0, 0.2485, 0], ["Ga", "4f", 0.25, 0.25, 0.5], ["Ga", "4i", 0.2295, 0, 0.2463], ["Ga", "4i", 0.4972, 0, 0.7752], ["Ga", "8j", 0.1333, 0.1418, 0.7657]], "relaxed_in": "r²SCAN", "starting_structure": "a calculated one from the Alexandria database"}, "values": {"unscreened_plasma_energy_of_free_electrons_eV": 5.94, "least_unscreened_plasma_energy_over_polarisations_eV": 4.81, "polarisation_of_plasmon_and_onset": "in the direction in which the crystal conducts best", "lowest_plasmon_eV": 14.19, "interband_onset_eV": null, "reflectance_percent": {"450 nm": 79, "550 nm": 78, "633 nm": 78, "650 nm": 78}, "permittivity_at_633_nm": {"ε1": -27, "ε2": 38}, "interband_ε2": {"0.5 eV": 164, "0.75 eV": 118, "1 eV": 77, "1.25 eV": 63, "1.5 eV": 51, "2 eV": 36, "3 eV": 13, "5 eV": 3.5}, "plasmonic_quality_−ε1/ε2_at_633_nm": 0.72, "colour_CIELAB": {"L*": 91, "a*": 0, "b*": -1, "C*": 1}, "sunlight_absorbed_by_an_opaque_piece_percent": 22, "daylight_through_a_10_nm_film_percent": 10, "width_of_hyperbolic_range_eV": 0.0, "absorption_of_a_small_sphere_in_water_um2_per_um3": {"400 to 700 nm": 6.1, "700 to 1350 nm": 1.9}, "mean_interband_ε2_from_800_to_2500_nm": 89}, "ground_state": {"method": "r²SCAN", "program": "dft", "energy_above_hull_meV_per_atom": 113, "magnetic_order": "none"}, "notes_on_the_results": {"notes": ["The free electrons' plasma energy is 5.94 eV (7.6 nearly perpendicular to the ab plane, 5.0 along b and 4.8 at 9° from a). The plasmon is given for light polarised in the direction in which the crystal conducts best. With the transitions between bands, the lowest plasmon lies at 14.19 eV, where that polarisation's ε₁ rises through zero and ε₂, with the free electrons' part, is 0.49.", "For light polarised in the direction in which the crystal conducts best, the ε₂ of the transitions between bands is already over 1 at 0.3 eV, the lowest energy that is looked at, so no onset is given. A clear window, in which it stays under 1 just above the plasmon, is looked for only where the plasmon lies under 5 eV.", "At 633 nm, by axis, ε is −44 + 26i nearly perpendicular to the ab plane, −19 + 44i along b and −19 + 44i at 4° from a. Depending on the polarisation, the reflectance runs from 73 to 87%, a contrast of 14 points.", "The absorption of a small sphere of it in water has no strong, clear peak between 0.5 and 5 eV, but rises to 70 μm² per μm³ by 5 eV. The sphere's plasmon needs ε₁ near −3.5 and a small ε₂."]}, "run_times": {"this_property": ["r²SCAN single point with independent-particle optics (12 atoms, 288 k-points, 144-point k-mesh for the optics, 150 bands, k·p interpolation between the k-points): 1.9 min on 16 vCPUs (Intel Xeon)."]}}